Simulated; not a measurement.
{"formula": "AgAsSe2", "space_group": "R-3m", "property": "the gap and the moments in a hybrid functional", "method": {"name": "a hybrid functional, starting from the crystal as relaxed in r²SCAN", "program": "dft", "settings": {"hybrid": "r2SCANh"}, "run_in": "r²SCANh", "as_run": ["The DFT code calculated the crystal as relaxed in r²SCAN, with no atom moved, in r²SCANh, which has 10% exact exchange at every range, with the rest of exchange and correlation from r²SCAN."], "in_general": "Bands and any moments are made self-consistent in the hybrid from the ground state's magnetic order, with atoms held and without spin–orbit coupling. The less a crystal screens, the more exact exchange it needs. In our tests against 125 nonmagnetic solids' measured gaps, HSE06 was mostly nearer where PBE0 gave under 5 eV, which averaged 0.5 too wide. PBE0 was nearer above. Beyond 6.5 eV both fell short. The DFT code gives the levels and the moments, and our own scripts find the band edges among them."}, "notes": ["The DFT code calculated the crystal as relaxed in r²SCAN, with no atom moved, in r²SCANh, which has 10% exact exchange at every range, with the rest of exchange and correlation from r²SCAN."], "values": {"band_gap_by_r²SCANh_in_eV": 0.46}, "structure": {"cell": {"a": 3.892, "c": 19.619}, "sites": [["Ag", "3a", 0, 0, 0], ["As", "3b", 0, 0, 0.5], ["Se", "6c", 0, 0, 0.2454]], "relaxed_in": "r²SCAN", "starting_structure": "a measured one from the Crystallography Open Database"}, "notes_on_the_results": {"notes": ["Band gap (r²SCANh): 0.46 eV, indirect, from a point near k = (0.21, 0.21, 0) to a point near k = (0, 0.18, 0.35). The least direct gap is 1.30 eV, at a point near k = (0, 0.18, 0.19). r²SCAN's own gap is 0.11 eV, and its least direct gap is 0.94 eV. Here k is in the reciprocal axes of the conventional cell."]}, "run_times": {"this_calculation": ["r²SCANh single point, 2 runs (4 atoms, 196 k-points): 11 to 50 s each on 16 vCPUs (AMD EPYC).", "r²SCANh single point with band energies, 3 runs (4 atoms, 196 k-points): from 50 s (bands at 10 k-points) to 2.2 min (bands at 8 k-points) on 16 vCPUs, summing to 3.9 min.", "Together these used 79 vCPU-minutes."]}}